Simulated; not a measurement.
{"formula": "LaAu3F12", "space_group": "R-3c", "property": "electric field gradients and quadrupole couplings", "method": {"name": "r²SCAN", "program": "dft", "known_error": "These runs use's own PAW data, which differ from the ground state's."}, "notes": ["The gradients are for atoms at rest. Vzz is the tensor's principal value of largest size. A coupling is the size of eQVzz/h, for the isotope's tabulated quadrupole moment Q (Stone, IAEA, INDC(NDS)-0833, 2021). A site's number counts its element's sites in the structure's order.", "Spin–orbit coupling is left out, which can move the gradients at and beside Au. In our tests it moved some heavy elements' by next to nothing, and Bi's in Bi₂Se₃ by over half.", "The remaining notes are on the crystal's structure and ground state.", "In our tests on compounds of Rh, Ir, Pd, Pt or Au with oxygen or a halogen, the gap in r²SCAN was typically 30 to 50% narrower than HSE06's, which may itself be too wide.", "With spin–orbit coupling a gap in r²SCAN is usually too narrow, so it needn't be nearer the real one than the gap without."], "caution": "The crystal's structure or ground state is in some doubt; see the notes after the results.", "values": {"sites": {"La": {"Vzz_1e21_V_per_m2": -2.83, "asymmetry": 0.0, "isotope": "139La", "quadrupole_coupling_size_MHz": 14.1, "highest_NQR_line_MHz": 3.02}, "Au": {"Vzz_1e21_V_per_m2": -19.3, "asymmetry": 0.14, "Vzz_axis": "at 90° to its shortest bond (to F)", "isotope": "197Au", "quadrupole_coupling_size_MHz": 256, "highest_NQR_line_MHz": 128}, "F1": {"Vzz_1e21_V_per_m2": 21.7, "asymmetry": 0.1}, "F2": {"Vzz_1e21_V_per_m2": 26.7, "asymmetry": 0.12}, "F3": {"Vzz_1e21_V_per_m2": 22.3, "asymmetry": 0.1}}}, "structure": {"cell": {"a": 10.627, "c": 16.326}, "sites": [["La", "6a", 0, 0, 0.25], ["Au", "18e", 0.412, 0, 0.25], ["F", "18e", 0.2284, 0, 0.25], ["F", "18e", 0.5913, 0, 0.25], ["F", "36f", 0.0143, 0.1628, 0.8612]], "relaxed_in": "r²SCAN", "starting_structure": "a measured one from the Crystallography Open Database"}, "ground_state": {"method": "r²SCAN", "program": "dft", "energy_above_hull_meV_per_atom": 0, "magnetic_order": "none"}, "notes_on_the_results": {"notes": ["Among the atoms of Au, Vzz lies along 3 different directions.", "By Löwdin's projections in the DFT code, Au's d orbitals hold 8.80 electrons, and dxy + dx²−y² − (dxz + dyz)/2 − dz² is −0.91, with z along the axis of Vzz. These counts move charge from anions to cations, so they compare only between sites with like neighbours, and to about 0.03 electron. A positive imbalance makes Vzz more positive, but uneven p orbitals, which aren't counted, often outweigh it.", "The gradient at Au is less sure than the known error says. Those of linear gold(I) were 11 to 38% too small, and those of square-planar gold(III) up to 1.9 mm/s off, most of all where the measured one is near zero.", "The remaining notes are on the crystal's structure and ground state.", "The ground state's band edges weren't searched for again with spin–orbit coupling, so its gap with that may be too wide."]}, "run_times": {"this_property": ["r²SCAN single point with electric field gradients (32 atoms, 80 k-points): 25 s on 4 vCPUs (Intel Xeon).", "r²SCAN single point (32 atoms, 80 k-points): 11 s on 16 vCPUs (AMD EPYC).", "Together these used 4.6 vCPU-minutes."]}}